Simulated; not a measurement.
{"formula": "Sr4In3Ga", "space_group": "Pmm2", "property": "Bader charges", "method": {"name": "r²SCAN, with Bader's analysis of the density", "program": "our DFT code", "known_error": "In our tests on over 100 crystals, our DFT code's and VASP's mean charges of an element differed by 0.01 e in the median, and by about 0.3 e at most, in perchlorates, where our DFT code's match a calculation with all the electrons."}, "notes": ["A Bader charge is not an oxidation state: in a salt it's usually smaller, and in an alloy it also counts how the atoms share the space.", "Our own script averages the atoms' charges, and gives any maximum of the density on a bond between two like atoms of a non-metal or metalloid to those atoms.", "Electrons between the atoms, as in an electride, count as an atom's unless the density has a maximum there."], "values": {"mean_charges_e": {"Sr": 1.31, "In": -1.3, "Ga": -1.33}, "mean_basin_volumes_Å3": {"Sr": 23.4, "In": 46.2, "Ga": 42.0}}, "structure": {"cell": {"a": 4.451, "b": 4.868, "c": 12.659}, "sites": [["Sr", "1a", 0, 0, 0], ["Sr", "1b", 0, 0.5, 0.282], ["Sr", "1c", 0.5, 0, 0.4947], ["Sr", "1d", 0.5, 0.5, 0.7941], ["In", "1a", 0, 0, 0.7145], ["In", "1b", 0, 0.5, 0.5724], ["In", "1c", 0.5, 0, 0.2078], ["Ga", "1d", 0.5, 0.5, 0.072]], "relaxed_in": "r²SCAN", "starting_structure": "a calculated one from the Alexandria database"}, "ground_state": {"method": "r²SCAN", "program": "our DFT code", "energy_above_hull_meV_per_atom": 23, "magnetic_order": "none"}, "run_times": {"this_property": ["Our DFT code, r²SCAN single point with Bader charges (8 atoms, 336 k-points): 54 s on 4 vCPUs (AMD EPYC)."]}}